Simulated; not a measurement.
{"formula": "Ce7RuBr12", "space_group": "R-3", "property": "a calculation that gave no result", "of": {"calculation": "relaxation and ground state"}, "method": {"name": "r²SCAN+U (U = 1 eV on Ce)", "program": "dft"}, "structure": {"cell": {"a": 15.372, "c": 10.267}, "sites": [["Ce", "3a", 0, 0, 0], ["Ce", "18f", 0.042, 0.1639, 0.3413], ["Ru", "3b", 0, 0, 0.5], ["Br", "18f", 0.0253, 0.5845, 0.1617], ["Br", "18f", 0.0476, 0.1823, 0.8403]], "relaxed_in": null, "starting_structure": "a calculated one from the Alexandria database"}, "notes_on_the_results": {"notes": ["It was stopped before it finished."]}, "run_times": {"relaxation_and_ground_state": ["The learned potential PET-MAD, first guess at the structure, which DFT may not use (20 atoms): 19 s on 4 vCPUs (Intel Xeon).", "r²SCAN+U single point, 36 runs: from 2.4 min to 50 min (both of those: 20 atoms, 54 k-points, spin-polarised, light settings) on 16 vCPUs (Intel Xeon), summing to 8.5 h.", "r²SCAN+U single point, 4 runs (40 atoms, spin-polarised): from 39 min (32 k-points, light settings) to 3.1 h (80 k-points) on 32 vCPUs (Intel Xeon), summing to 5.5 h.", "r²SCAN+U search for the lowest filling of the orbitals (20 atoms, 4 k-points, spin-polarised, light settings): 4.0 min on 4 vCPUs (Intel Xeon).", "r²SCAN+U relaxation, with its SCF unconverged, 9 runs (spin-polarised): from 3.9 min (20 atoms, 4×4×4 k-mesh) to 46 min (20 atoms, 160 k-points) on 16 vCPUs (Intel Xeon), summing to 2.5 h.", "r²SCAN+U relaxation (20 atoms, 4×4×4 k-mesh, spin-polarised, 8 steps): 55 min on 16 vCPUs (Intel Xeon).", "r²SCAN+U relaxation, 6 runs (20 atoms, spin-polarised): from 25 min (160 k-points, 6 steps) to 4.2 h (4×4×4 k-mesh, 21 steps) on 32 vCPUs, summing to 7.8 h.", "r²SCAN+U single point, with its SCF unconverged, 3 runs (40 atoms, 32 k-points, spin-polarised, light settings): 22 to 28 min each on 16 vCPUs (Intel Xeon), summing to 77 min.", "r²SCAN+U single point, with its SCF unconverged (40 atoms, 80 k-points, spin-polarised): 33 min on 32 vCPUs (Intel Xeon).", "r²SCAN+U relaxation, unfinished (40 atoms, 32 k-points, spin-polarised): 5.0 h on 32 vCPUs (Intel Xeon).", "Together these used 815 vCPU-hours."]}}